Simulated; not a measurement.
{"material": "amorphous Ga₁₂Se₇₄Te₁₄", "family": "selector and phase-change alloys", "design": {"base": "Se", "second": "Ga", "second_percent": 12, "third": "Te", "third_percent": 14, "fourth": null, "fourth_percent": 0}, "nominal_atomic_percent": {"Ga": 12.0, "Se": 74.0, "Te": 14.0}, "method": "One cell of this glass. A learned potential (a NEP) made a melt of about 100 atoms at 1400 K. The DFT code then cooled it on r²SCAN+rVV10's own forces, from 1200 to 300 K at 14 K/ps under 0.3 GPa, at Γ, with large-core PAW datasets, a cutoff of 300 eV, a smearing of 0.15 eV, steps of 10 fs and a loose convergence of the electrons. It then relaxed the atoms and the volume at 0 K, with its usual datasets. One cell's values scatter about the glass's. The load was chosen to bring six trial glasses near their measured densities when a learned potential cooled them. So fast a quench leaves more disorder than a real glass has, and the composition may really crystallise or unmix. The DFT code calculated the cells in r²SCAN+rVV10 at Γ, without spin. A cell counts as relaxed if no force is over 0.15 eV/Å. A learned potential proposes how the ions follow a strain or a field, and directions in which it slides are pinned. That can leave one cell's modulus a fifth too high. The moduli are Voigt's averages, an upper bound. Neighbours are counted within 0.4 Å of the sum of their covalent radii but not across four-membered rings, and their means are over the atoms. The mean bond length averages each kind of bond's median. The formation energy is from the elements' crystals, in the same build and at the same cutoff but on their own k-meshes, with no correction. The electrons' responses are plain r²SCAN's. ε∞ and the Born charges are by perturbation theory, on a shifted 2×2×2 mesh. The spectrum is the DFT code's, of independent electrons on a 2×2×2 mesh, with the empty bands raised by HSE06's shift. Tauc's line is fitted where α is 100,000 to 400,000 per cm. The index is at 1550 nm, from that spectrum alone. The index leaves out the defects' absorption, below the Tauc gap or under 0.25 eV in r²SCAN. From that cut up to the foot of the range of Tauc's fit, or to 0.2 eV above the cut if that is higher, ε₂ is capped by a curve of Tauc's form, (1 − cut/E)², which is scaled to meet the spectrum there, so that ε₂ falls to zero with no step. That shape is a choice. The cut, and the share of ε₂ that the cap keeps, are the whole glass's. A nearly gapless cell's index can be a fifth from the others'. The gap between a cell's HSE06 levels is left out where its gap at Γ in r²SCAN+rVV10 is under 0.25 eV, as such a cell may have a lower state with spin.", "check_against_measurements": "None of these values has been checked against measurements.", "atoms_in_the_cell": {"Ga": 12, "Se": 74, "Te": 14}, "density_g_per_cm3": 4.658, "youngs_modulus_gpa": null, "mean_coordination": 2.4, "mean_bond_length_angstrom": 2.445, "formation_energy_ev_per_atom": -0.112, "refractive_index": 2.951, "tauc_gap_ev": 1.192, "bulk_modulus_gpa": null, "shear_modulus_gpa": null, "hse06_gap_between_levels_at_gamma_ev": null, "failures": ["It gave no response to a field. Its gap in r²SCAN is under 0.25 eV, at Γ or on a 2×2×2 mesh, which is too narrow for a response to a field."], "structure_relaxed_by_dft": {"cubic_cell_side_angstrom": 14.452, "positions_angstrom": {"Ga": [[5.924, 6.147, 13.47], [7.97, 8.014, 11.411], [13.488, 1.35, 9.737], [1.989, 8.905, 10.114], [10.211, 10.625, 12.063], [11.676, 6.01, 1.371], [12.983, 3.341, 13.211], [9.505, 5.562, 13.363], [13.101, 0.555, 6.275], [2.051, 2.279, 7.261], [9.748, 0.949, 5.358], [6.824, 4.692, 9.046]], "Se": [[13.788, 7.041, 1.043], [4.255, 0.145, 3.266], [12.021, 8.86, 7.477], [7.459, 4.353, 13.144], [2.166, 6.911, 8.801], [5.951, 12.736, 8.512], [9.559, 14.217, 12.982], [1.917, 5.883, 12.136], [13.742, 14.303, 12.94], [11.883, 0.057, 8.33], [8.156, 1.485, 8.454], [1.723, 1.208, 5.156], [6.101, 8.789, 2.673], [7.667, 7.436, 3.807], [10.123, 6.995, 11.576], [6.478, 6.989, 9.746], [3.576, 4.136, 7.017], [9.022, 12.125, 6.639], [11.468, 9.014, 13.314], [13.266, 5.064, 11.54], [0.004, 3.136, 8.388], [0.885, 3.622, 2.894], [7.882, 13.974, 5.708], [11.217, 4.122, 10.716], [3.736, 8.701, 11.868], [9.85, 6.057, 8.348], [13.04, 3.008, 6.21], [14.438, 11.311, 8.276], [14.279, 1.661, 14.319], [1.781, 3.573, 11.704], [8.026, 3.003, 10.277], [4.629, 7.459, 5.974], [4.056, 13.417, 12.009], [2.44, 8.82, 1.874], [2.473, 11.031, 9.044], [13.34, 7.021, 6.887], [11.685, 14.38, 4.417], [9.165, 0.939, 0.506], [5.016, 3.876, 3.402], [8.354, 10.24, 10.584], [0.731, 13.888, 6.43], [8.162, 5.85, 2.182], [4.329, 6.436, 11.36], [6.814, 8.313, 13.472], [11.402, 11.402, 10.148], [14.289, 8.881, 11.193], [9.414, 12.028, 13.89], [4.383, 3.888, 9.302], [11.496, 5.536, 3.784], [0.696, 0.207, 11.019], [7.823, 12.034, 3.124], [9.792, 8.11, 7.164], [2.438, 7.873, 6.69], [3.556, 10.818, 1.391], [13.082, 10.664, 14.011], [3.843, 3.435, 0.394], [1.44, 9.374, 3.967], [4.963, 1.576, 9.501], [10.333, 2.029, 7.628], [5.76, 13.798, 1.6], [2.963, 0.585, 8.739], [11.035, 4.034, 0.131], [7.452, 10.336, 1.503], [9.34, 4.631, 6.529], [9.621, 7.25, 0.847], [1.928, 12.111, 0.294], [6.984, 4.526, 6.628], [4.335, 5.756, 0.742], [11.775, 1.904, 11.445], [2.432, 11.795, 12.478], [9.298, 2.695, 3.783], [14.085, 12.593, 2.662], [4.496, 13.164, 6.77], [3.887, 2.903, 12.576]], "Te": [[2.76, 4.846, 4.209], [13.654, 6.948, 4.353], [5.02, 11.293, 5.004], [9.49, 10.675, 4.584], [13.86, 11.349, 10.742], [6.188, 9.43, 6.575], [13.549, 10.278, 3.612], [6.191, 11.947, 11.924], [11.869, 2.799, 3.64], [6.692, 1.526, 0.515], [11.97, 12.374, 1.143], [5.521, 1.771, 4.772], [0.773, 4.95, 0.69], [5.126, 10.543, 9.755]]}}, "notes_on_the_results": {"why_null": "Values of hse06_gap_between_levels_at_gamma_ev that aren't known to be sound are left out. Values of youngs_modulus_gpa, bulk_modulus_gpa and shear_modulus_gpa that aren't known to be sound are left out."}, "run_times": ["melt and quench on a learned NEP in LAMMPS, and an anneal on PET-MAD-S 1.6, of which only 4 hot melts are used here, 6 runs (100 atoms): 840 to 1,135 s each on 4 vCPUs (AMD EPYC).", "r²SCAN+rVV10 dynamics in the DFT code, for one of a quench's four stages, 16 runs (100 atoms): 195 to 386 s each on one H100.", "r²SCAN+rVV10 relaxation, 4 runs (100 atoms): 167 to 405 s each on 8 vCPUs (AMD EPYC).", "r²SCAN optical spectrum and HSE06 levels in the DFT code, 4 runs (100 atoms): 143 to 516 s each on 16 vCPUs (AMD EPYC, Intel Xeon).", "r²SCAN+rVV10 elastic constants in the DFT code, with the ions' moves proposed by the learned potential PET-MAD-S 1.6, 3 runs (100 atoms): 205 to 451 s each on 16 vCPUs (AMD EPYC, Intel Xeon).", "r²SCAN response to a field in the DFT code, 2 runs (100 atoms): 22 to 24 s each on one H100.", "r²SCAN+rVV10 force constants in the DFT code, along moves proposed by the learned potential PET-MAD-S 1.6, 2 runs (100 atoms): 129 to 149 s each on 16 vCPUs (AMD EPYC).", "elastic constants in the DFT code, with no result: 160 s on 16 vCPUs (AMD EPYC)."]}